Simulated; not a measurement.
{"material": "Zn₀.₉₃₇₅Mg₀.₀₆₂₅S/GaP₀.₉₃₇₅Sb₀.₀₆₂₅ on Zn₀.₉₃₇₅Mg₀.₀₆₂₅S(110)", "family": "junctions between semiconductors of different families", "design": {"substrate": "Zn0.9375Mg0.0625S", "face": "110", "first": "Zn0.9375Mg0.0625S", "second": "GaP0.9375Sb0.0625"}, "junction": "Zn₀.₉₃₇₅Mg₀.₀₆₂₅S/GaP₀.₉₃₇₅Sb₀.₀₆₂₅ on Zn₀.₉₃₇₅Mg₀.₀₆₂₅S(110)", "substrate": "Zn0.9375Mg0.0625S", "face": "110", "method": "VASP. Each layer is strained to the substrate's lattice and relaxed in r²SCAN+rVV10. Its band edges are HSE06's, plus the shift that spin–orbit coupling gives the valence edge in r²SCAN. A superlattice of the two, relaxed in r²SCAN, lines them up. An alloy's conduction edge is the centre of its lowest unfolded valley. Its valence edge comes from the centre of its cell's three top levels, split again by the standard three-band formula, with its parents' calculated splitting under this strain and the cell's own strength of spin–orbit coupling.", "check_against_measurements": {"summary": "Against 14 measured junctions between families, the barrier for holes missed by 0.38 eV on average and by up to 0.75. Ten have germanium or its tin alloy as one side, six of them from one laboratory, and all ten steps came out too large in size. Only two join a III–V to a II–VI, and both came out about 0.2 eV too small. The other two, with silicon and copper chloride, came out 0.6 eV too small, and silicon-rich layers were left out of these rules after that was seen. Ten were measured on (001), where the offset depends on the interface's make-up, and all were calculated on (110). Barriers for electrons missed by 0.34 on average, their changes were no better than predicting none, and the gaps weren't scored.", "properties": {"barrier for holes": {"bar": "missed, with values 0.38 eV off on average against a bar of 0.34, though its error in a change is 0.17 where predicting no change has 0.49", "least_change_taken_as_resolved": "0.65 eV"}}, "failed": {"barrier for electrons": "an error in a change of 0.34 eV, against a bar of 0.17 and 0.33 for predicting no change"}}, "limits": "The atoms are at rest and the interfaces abrupt. Each layer is taken as coherent and uniform, whether or not it could be grown so. This method's gaps are mostly too small, by up to about 0.3 eV in cubic III–V compounds, 0.5 in cubic II–VI ones and 0.9 in ZnO, so it can close a narrow gap that is really open. Real interfaces between families mix and dope each other, which is left out. Against the centre of the top levels in cells of 256 atoms, in r²SCAN without spin–orbit coupling, an alloy's valence edge was mostly within 0.04 eV, but up to 0.12 too low in alloys of very unlike anions, whose highest, partly localised level lay up to 0.18 above it. The small cell also mixes the valleys, so the conduction edge can lie 0.3 eV above the cell's lowest level, and is then uncertain by about 0.1.", "definition": "A barrier is the step in energy that a carrier meets in passing from the first layer into the second, as the mean of the superlattice's two interfaces. For electrons it is the second layer's conduction edge less the first's, and for holes the first layer's valence edge less the second's.", "barriers_eV": {"HSE06": {"electrons": -0.225, "holes": -1.479}, "HSE06 with spin–orbit coupling": {"electrons": -0.225, "holes": -1.507}}, "alignment_as_calculated": "of type I, with both carriers in the second layer, though its smaller barrier is near enough to zero for the method's error to change the type", "first_layer": {"material": "Zn0.9375Mg0.0625S", "cell": "one special quasirandom structure of 32 atoms", "unstrained_a_by_Vegards_law_A": 5.389, "mean_strain_in_plane_percent": 0.0, "strain_along_growth_axis_percent": -0.05, "mean_tensile_stress_in_plane_GPa": 0.0, "mean_bond_lengths_A": {"Mg–S": 2.407, "Zn–S": 2.328}, "band_gap_eV": {"HSE06": 3.447, "HSE06 with spin–orbit coupling": 3.427}, "HSE06_valleys_above_conduction_edge_eV": {"Γ": [0.0], "X": [0.91, 0.91, 0.9], "Δ": [1.06, 1.06, 1.06], "L": [1.18, 1.17, 1.18, 1.18]}, "splitting_of_top_two_valence_bands_from_its_parents_under_this_strain_eV": 0.0, "small_cells_own_highest_level_above_the_valence_edge_eV": 0.001, "structure_before_relaxing": {"cell_A": [[7.621, 0.0, 0.0], [0.0, 10.778, 0.0], [0.0, 0.0, 7.621]], "symbols": ["Zn", "S", "Zn", "S", "Zn", "S", "Zn", "S", "Zn", "S", "Zn", "S", "Zn", "S", "Zn", "S", "Zn", "S", "Zn", "S", "Zn", "S", "Zn", "S", "Zn", "S", "Zn", "S", "Zn", "S", "Mg", "S"], "positions_A": [[0.0, 0.0, 0.953], [0.0, 1.347, 2.858], [1.905, 2.694, 2.858], [1.905, 4.042, 0.953], [0.0, 0.0, 4.763], [0.0, 1.347, 6.669], [1.905, 2.694, 6.669], [1.905, 4.042, 4.763], [0.0, 5.389, 0.953], [0.0, 6.736, 2.858], [1.905, 8.084, 2.858], [1.905, 9.431, 0.953], [0.0, 5.389, 4.763], [0.0, 6.736, 6.669], [1.905, 8.084, 6.669], [1.905, 9.431, 4.763], [3.811, 0.0, 0.953], [3.811, 1.347, 2.858], [5.716, 2.694, 2.858], [5.716, 4.042, 0.953], [3.811, 0.0, 4.763], [3.811, 1.347, 6.669], [5.716, 2.694, 6.669], [5.716, 4.042, 4.763], [3.811, 5.389, 0.953], [3.811, 6.736, 2.858], [5.716, 8.084, 2.858], [5.716, 9.431, 0.953], [3.811, 5.389, 4.763], [3.811, 6.736, 6.669], [5.716, 8.084, 6.669], [5.716, 9.431, 4.763]]}, "structure_after_relaxing": {"cell_A": [[7.621, 0.0, 0.0], [0.0, 10.778, 0.0], [0.0, 0.0, 7.617]], "symbols": ["Zn", "S", "Zn", "S", "Zn", "S", "Zn", "S", "Zn", "S", "Zn", "S", "Zn", "S", "Zn", "S", "Zn", "S", "Zn", "S", "Zn", "S", "Zn", "S", "Zn", "S", "Zn", "S", "Zn", "S", "Mg", "S"], "positions_A": [[0.014, 0.016, 0.963], [0.007, 1.364, 2.857], [1.905, 2.694, 2.857], [1.905, 4.025, 0.96], [0.015, 0.017, 4.751], [0.002, 1.349, 6.666], [1.905, 2.693, 6.667], [1.905, 4.024, 4.756], [0.012, 5.372, 0.963], [-0.001, 6.734, 2.857], [1.905, 8.081, 2.858], [1.905, 9.43, 0.953], [0.012, 5.371, 4.751], [0.051, 6.686, 6.665], [1.905, 8.078, 6.666], [1.905, 9.43, 4.763], [3.797, 0.016, 0.963], [3.803, 1.364, 2.857], [5.716, 2.694, 2.858], [5.716, 4.041, 0.955], [3.796, 0.017, 4.751], [3.809, 1.349, 6.666], [5.716, 2.694, 6.667], [5.716, 4.04, 4.761], [3.799, 5.372, 0.963], [3.811, 6.734, 2.857], [5.716, 8.086, 2.853], [5.716, 9.485, 1.002], [3.799, 5.371, 4.751], [3.76, 6.686, 6.665], [5.716, 8.093, 6.656], [5.716, 9.489, 4.7]]}}, "second_layer": {"material": "GaP0.9375Sb0.0625", "cell": "one special quasirandom structure of 32 atoms", "unstrained_a_by_Vegards_law_A": 5.477, "mean_strain_in_plane_percent": -1.61, "strain_along_growth_axis_percent": 0.93, "mean_tensile_stress_in_plane_GPa": -3.2, "mean_bond_lengths_A": {"Ga–P": 2.344, "Ga–Sb": 2.523}, "band_gap_eV": {"HSE06": 1.743, "HSE06 with spin–orbit coupling": 1.696}, "HSE06_valleys_above_conduction_edge_eV": {"X": [0.23, 0.23, 0.0], "Δ": [0.22, 0.22, 0.03], "L": [0.62, 0.62, 0.33, 0.33], "Γ": [0.83]}, "splitting_of_top_two_valence_bands_from_its_parents_under_this_strain_eV": 0.092, "small_cells_own_highest_level_above_the_valence_edge_eV": 0.023, "structure_before_relaxing": {"cell_A": [[7.621, 0.0, 0.0], [0.0, 10.778, 0.0], [0.0, 0.0, 7.821]], "symbols": ["Ga", "P", "Ga", "P", "Ga", "P", "Ga", "P", "Ga", "P", "Ga", "P", "Ga", "P", "Ga", "P", "Ga", "P", "Ga", "P", "Ga", "P", "Ga", "P", "Ga", "P", "Ga", "P", "Ga", "P", "Ga", "Sb"], "positions_A": [[0.0, 0.0, 0.978], [0.0, 1.347, 2.933], [1.905, 2.694, 2.933], [1.905, 4.042, 0.978], [0.0, 0.0, 4.888], [0.0, 1.347, 6.844], [1.905, 2.694, 6.844], [1.905, 4.042, 4.888], [0.0, 5.389, 0.978], [0.0, 6.736, 2.933], [1.905, 8.084, 2.933], [1.905, 9.431, 0.978], [0.0, 5.389, 4.888], [0.0, 6.736, 6.844], [1.905, 8.084, 6.844], [1.905, 9.431, 4.888], [3.811, 0.0, 0.978], [3.811, 1.347, 2.933], [5.716, 2.694, 2.933], [5.716, 4.042, 0.978], [3.811, 0.0, 4.888], [3.811, 1.347, 6.844], [5.716, 2.694, 6.844], [5.716, 4.042, 4.888], [3.811, 5.389, 0.978], [3.811, 6.736, 2.933], [5.716, 8.084, 2.933], [5.716, 9.431, 0.978], [3.811, 5.389, 4.888], [3.811, 6.736, 6.844], [5.716, 8.084, 6.844], [5.716, 9.431, 4.888]]}, "structure_after_relaxing": {"cell_A": [[7.621, 0.0, 0.0], [0.0, 10.778, 0.0], [0.0, 0.0, 7.818]], "symbols": ["Ga", "P", "Ga", "P", "Ga", "P", "Ga", "P", "Ga", "P", "Ga", "P", "Ga", "P", "Ga", "P", "Ga", "P", "Ga", "P", "Ga", "P", "Ga", "P", "Ga", "P", "Ga", "P", "Ga", "P", "Ga", "Sb"], "positions_A": [[0.006, 0.01, 0.977], [0.02, 1.374, 2.91], [1.905, 2.737, 2.912], [1.905, 4.026, 0.977], [0.121, 0.124, 4.886], [0.02, 1.374, 6.863], [1.905, 2.737, 6.86], [1.905, 4.034, 4.886], [0.022, 5.363, 0.977], [0.026, 6.69, 2.909], [1.905, 8.097, 2.927], [1.905, 9.422, 0.977], [0.0, 5.396, 4.886], [0.026, 6.69, 6.863], [1.905, 8.097, 6.845], [1.905, 9.426, 4.886], [3.804, 0.01, 0.977], [3.791, 1.374, 2.909], [5.716, 2.71, 2.932], [5.716, 4.031, 0.977], [3.689, 0.124, 4.886], [3.791, 1.374, 6.863], [5.716, 2.71, 6.84], [5.716, 4.034, 4.886], [3.788, 5.363, 0.977], [3.785, 6.69, 2.909], [5.716, 7.979, 2.801], [5.716, 9.422, 0.977], [3.811, 5.396, 4.886], [3.785, 6.69, 6.863], [5.716, 7.98, 6.972], [5.716, 9.411, 4.886]]}}, "superlattice_before_relaxing": {"cell_A": [[7.621, 0.0, 0.0], [0.0, 10.778, 0.0], [0.0, 0.0, 30.87]], "symbols": ["Zn", "S", "Zn", "S", "Zn", "S", "Zn", "S", "Zn", "S", "Zn", "S", "Zn", "S", "Zn", "S", "Zn", "S", "Zn", "S", "Zn", "S", "Zn", "S", "Zn", "S", "Zn", "S", "Zn", "S", "Mg", "S", "Zn", "S", "Zn", "S", "Zn", "S", "Zn", "S", "Zn", "S", "Zn", "S", "Zn", "S", "Zn", "S", "Zn", "S", "Zn", "S", "Zn", "S", "Zn", "S", "Zn", "S", "Zn", "S", "Zn", "S", "Mg", "S", "Ga", "P", "Ga", "P", "Ga", "P", "Ga", "P", "Ga", "P", "Ga", "P", "Ga", "P", "Ga", "P", "Ga", "P", "Ga", "P", "Ga", "P", "Ga", "P", "Ga", "P", "Ga", "P", "Ga", "P", "Ga", "Sb", "Ga", "P", "Ga", "P", "Ga", "P", "Ga", "P", "Ga", "P", "Ga", "P", "Ga", "P", "Ga", "P", "Ga", "P", "Ga", "P", "Ga", "P", "Ga", "P", "Ga", "P", "Ga", "P", "Ga", "P", "Ga", "Sb"], "positions_A": [[0.014, 0.016, 0.963], [0.007, 1.364, 2.857], [1.905, 2.694, 2.857], [1.905, 4.025, 0.96], [0.015, 0.017, 4.751], [0.002, 1.349, 6.666], [1.905, 2.693, 6.667], [1.905, 4.024, 4.756], [0.012, 5.372, 0.963], [7.62, 6.734, 2.857], [1.905, 8.081, 2.858], [1.905, 9.43, 0.953], [0.012, 5.371, 4.751], [0.051, 6.686, 6.665], [1.905, 8.078, 6.666], [1.905, 9.43, 4.763], [3.797, 0.016, 0.963], [3.803, 1.364, 2.857], [5.716, 2.694, 2.858], [5.716, 4.041, 0.955], [3.796, 0.017, 4.751], [3.809, 1.349, 6.666], [5.716, 2.694, 6.667], [5.716, 4.04, 4.761], [3.799, 5.372, 0.963], [3.811, 6.734, 2.857], [5.716, 8.086, 2.853], [5.716, 9.485, 1.002], [3.799, 5.371, 4.751], [3.76, 6.686, 6.665], [5.716, 8.093, 6.656], [5.716, 9.489, 4.7], [0.014, 0.016, 8.58], [0.007, 1.364, 10.474], [1.905, 2.694, 10.475], [1.905, 4.025, 8.577], [0.015, 0.017, 12.369], [0.002, 1.349, 14.284], [1.905, 2.693, 14.284], [1.905, 4.024, 12.373], [0.012, 5.372, 8.58], [7.62, 6.734, 10.475], [1.905, 8.081, 10.475], [1.905, 9.43, 8.57], [0.012, 5.371, 12.369], [0.051, 6.686, 14.282], [1.905, 8.078, 14.284], [1.905, 9.43, 12.38], [3.797, 0.016, 8.58], [3.803, 1.364, 10.474], [5.716, 2.694, 10.475], [5.716, 4.041, 8.572], [3.796, 0.017, 12.369], [3.809, 1.349, 14.284], [5.716, 2.694, 14.284], [5.716, 4.04, 12.379], [3.799, 5.372, 8.58], [3.811, 6.734, 10.475], [5.716, 8.086, 10.47], [5.716, 9.485, 8.619], [3.799, 5.371, 12.369], [3.76, 6.686, 14.282], [5.716, 8.093, 14.273], [5.716, 9.489, 12.317], [0.006, 0.01, 16.212], [0.02, 1.374, 18.144], [1.905, 2.737, 18.147], [1.905, 4.026, 16.212], [0.121, 0.124, 20.121], [0.02, 1.374, 22.097], [1.905, 2.737, 22.094], [1.905, 4.034, 20.121], [0.022, 5.363, 16.212], [0.026, 6.69, 18.144], [1.905, 8.097, 18.162], [1.905, 9.422, 16.212], [0.0, 5.396, 20.121], [0.026, 6.69, 22.098], [1.905, 8.097, 22.08], [1.905, 9.426, 20.121], [3.804, 0.01, 16.212], [3.791, 1.374, 18.144], [5.716, 2.71, 18.167], [5.716, 4.031, 16.212], [3.689, 0.124, 20.121], [3.791, 1.374, 22.097], [5.716, 2.71, 22.075], [5.716, 4.034, 20.121], [3.788, 5.363, 16.212], [3.785, 6.69, 18.144], [5.716, 7.979, 18.035], [5.716, 9.422, 16.212], [3.811, 5.396, 20.121], [3.785, 6.69, 22.098], [5.716, 7.98, 22.206], [5.716, 9.411, 20.121], [0.006, 0.01, 24.03], [0.02, 1.374, 25.962], [1.905, 2.737, 25.965], [1.905, 4.026, 24.03], [0.121, 0.124, 27.938], [0.02, 1.374, 29.915], [1.905, 2.737, 29.912], [1.905, 4.034, 27.938], [0.022, 5.363, 24.03], [0.026, 6.69, 25.961], [1.905, 8.097, 25.98], [1.905, 9.422, 24.03], [0.0, 5.396, 27.938], [0.026, 6.69, 29.916], [1.905, 8.097, 29.897], [1.905, 9.426, 27.938], [3.804, 0.01, 24.03], [3.791, 1.374, 25.962], [5.716, 2.71, 25.985], [5.716, 4.031, 24.03], [3.689, 0.124, 27.938], [3.791, 1.374, 29.915], [5.716, 2.71, 29.892], [5.716, 4.034, 27.938], [3.788, 5.363, 24.03], [3.785, 6.69, 25.961], [5.716, 7.979, 25.853], [5.716, 9.422, 24.03], [3.811, 5.396, 27.938], [3.785, 6.69, 29.916], [5.716, 7.98, 30.024], [5.716, 9.411, 27.938]]}, "superlattice_after_relaxing": {"cell_A": [[7.621, 0.0, 0.0], [0.0, 10.778, 0.0], [0.0, 0.0, 30.87]], "symbols": ["Zn", "S", "Zn", "S", "Zn", "S", "Zn", "S", "Zn", "S", "Zn", "S", "Zn", "S", "Zn", "S", "Zn", "S", "Zn", "S", "Zn", "S", "Zn", "S", "Zn", "S", "Zn", "S", "Zn", "S", "Mg", "S", "Zn", "S", "Zn", "S", "Zn", "S", "Zn", "S", "Zn", "S", "Zn", "S", "Zn", "S", "Zn", "S", "Zn", "S", "Zn", "S", "Zn", "S", "Zn", "S", "Zn", "S", "Zn", "S", "Zn", "S", "Mg", "S", "Ga", "P", "Ga", "P", "Ga", "P", "Ga", "P", "Ga", "P", "Ga", "P", "Ga", "P", "Ga", "P", "Ga", "P", "Ga", "P", "Ga", "P", "Ga", "P", "Ga", "P", "Ga", "P", "Ga", "P", "Ga", "Sb", "Ga", "P", "Ga", "P", "Ga", "P", "Ga", "P", "Ga", "P", "Ga", "P", "Ga", "P", "Ga", "P", "Ga", "P", "Ga", "P", "Ga", "P", "Ga", "P", "Ga", "P", "Ga", "P", "Ga", "P", "Ga", "Sb"], "positions_A": [[0.001, -0.003, 0.878], [-0.001, 1.262, 2.85], [1.905, 2.581, 2.851], [1.905, 3.993, 0.999], [0.013, -0.062, 4.757], [0.002, 1.268, 6.673], [1.905, 2.609, 6.662], [1.905, 3.929, 4.744], [0.015, 5.365, 0.929], [7.62, 6.656, 2.881], [1.905, 8.0, 2.846], [1.905, 9.382, 0.941], [0.013, 5.28, 4.76], [0.051, 6.597, 6.674], [1.905, 7.994, 6.661], [1.905, 9.35, 4.755], [3.81, -0.003, 0.878], [3.812, 1.262, 2.85], [5.716, 2.604, 2.837], [5.716, 3.993, 0.945], [3.798, -0.062, 4.757], [3.809, 1.268, 6.673], [5.716, 2.613, 6.66], [5.716, 3.95, 4.745], [3.796, 5.365, 0.929], [3.812, 6.656, 2.881], [5.716, 8.0, 2.878], [5.716, 9.378, 1.002], [3.797, 5.28, 4.76], [3.76, 6.597, 6.674], [5.716, 7.995, 6.657], [5.716, 9.407, 4.716], [0.014, -0.063, 8.59], [0.006, 1.283, 10.487], [1.905, 2.61, 10.473], [1.905, 3.938, 8.574], [0.012, -0.068, 12.379], [-0.005, 1.284, 14.295], [1.905, 2.65, 14.326], [1.905, 3.933, 12.368], [0.012, 5.283, 8.591], [7.622, 6.648, 10.485], [1.905, 8.001, 10.479], [1.905, 9.347, 8.569], [0.015, 5.276, 12.375], [0.062, 6.63, 14.282], [1.905, 8.087, 14.354], [1.905, 9.351, 12.378], [3.797, -0.063, 8.59], [3.804, 1.283, 10.487], [5.716, 2.615, 10.48], [5.716, 3.954, 8.571], [3.798, -0.068, 12.379], [3.816, 1.284, 14.295], [5.716, 2.684, 14.349], [5.716, 3.956, 12.38], [3.798, 5.283, 8.591], [3.81, 6.648, 10.485], [5.716, 7.997, 10.44], [5.716, 9.402, 8.6], [3.796, 5.276, 12.375], [3.748, 6.63, 14.282], [5.716, 8.029, 14.223], [5.716, 9.407, 12.273], [0.005, 0.035, 16.308], [0.027, 1.477, 18.163], [1.905, 2.847, 18.163], [1.905, 4.036, 16.173], [0.119, 0.199, 20.122], [0.02, 1.457, 22.092], [1.905, 2.822, 22.097], [1.905, 4.133, 20.133], [0.025, 5.365, 16.269], [0.025, 6.774, 18.134], [1.905, 8.183, 18.172], [1.905, 9.475, 16.221], [-0.005, 5.486, 20.12], [0.023, 6.781, 22.094], [1.905, 8.181, 22.085], [1.905, 9.505, 20.131], [3.806, 0.035, 16.309], [3.784, 1.477, 18.163], [5.716, 2.801, 18.187], [5.716, 4.068, 16.213], [3.692, 0.199, 20.122], [3.791, 1.457, 22.092], [5.716, 2.791, 22.079], [5.716, 4.121, 20.135], [3.785, 5.365, 16.269], [3.785, 6.774, 18.134], [5.716, 8.069, 17.995], [5.716, 9.512, 16.178], [3.815, 5.486, 20.12], [3.788, 6.781, 22.094], [5.716, 8.071, 22.212], [5.716, 9.478, 20.107], [0.007, 0.094, 24.021], [0.02, 1.458, 25.948], [1.905, 2.822, 25.963], [1.905, 4.117, 24.03], [0.123, 0.221, 27.927], [0.026, 1.434, 29.915], [1.905, 2.783, 29.861], [1.905, 4.132, 27.932], [0.021, 5.453, 24.022], [0.023, 6.781, 25.952], [1.905, 8.183, 25.976], [1.905, 9.508, 24.03], [-0.001, 5.491, 27.926], [0.033, 6.722, 29.927], [1.905, 8.108, 29.829], [1.905, 9.518, 27.934], [3.804, 0.094, 24.021], [3.791, 1.458, 25.948], [5.716, 2.793, 25.977], [5.716, 4.119, 24.028], [3.688, 0.221, 27.927], [3.785, 1.434, 29.915], [5.716, 2.729, 29.815], [5.716, 4.127, 27.925], [3.79, 5.453, 24.022], [3.788, 6.781, 25.952], [5.716, 8.076, 25.872], [5.716, 9.511, 24.038], [3.812, 5.491, 27.926], [3.777, 6.722, 29.927], [5.716, 7.979, 30.0], [5.716, 9.504, 27.974]]}, "run_times": ["r²SCAN+rVV10 relaxation of a strained layer in VASP, 2 runs (32 atoms): 1,199 to 1,255 s each on 16 vCPUs (AMD EPYC).", "r²SCAN and HSE06 levels of a strained layer in VASP, 2 runs (32 atoms): 1,753 to 4,016 s each on 16 vCPUs (AMD EPYC).", "r²SCAN levels of a strained layer, without and with spin–orbit coupling, in VASP, 2 runs (32 atoms): 719 to 731 s each on 16 vCPUs (AMD EPYC).", "r²SCAN relaxation of the superlattice in VASP (128 atoms): 2,683 s on 60 vCPUs (AMD EPYC)."]}